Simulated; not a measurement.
{"formula": "Sc12Co6Si", "space_group": "Im-3", "property": "magnetic ground state among collinear orders", "method": {"name": "r²SCAN", "program": "dft", "known_error": "On metals of V to Ni other than oxides and halides in our tests, it told rightly whether a magnet has a net moment or is an antiferromagnet in 82 of 96, made strong magnets' net moments 14% too large on average, and gave moments to 13 of 22 that have no magnetic order. Its competing phases and elements may have used any of our builds. Put on one zero, their energies agreed within 0.13 meV per atom in nine of ten, but about one magnetic run in fifty ended in another state."}, "notes": ["The moments are spins alone, and a site's is that within a sphere whose radius is about 0.4 of its atom's shortest bond.", "The polarisation is averaged over about 0.1 eV.", "Moments that are too large can reverse the polarisation's sign, as they do in iron.", "r²SCAN puts the magnetic metals Cr, Fe and Co too low in energy beside many of their compounds, so one that has been made can seem unstable, most of all where that element is among its competing phases.", "In our tests r²SCAN made most magnetic metals' net moments too large, a few by over half. A weak moment can be several times too large, and even a large one may not be real."], "caution": "Some of these results are doubtful; see the notes after them.", "structure": {"cell": {"a": 8.899}, "sites": [["Sc", "24g", 0, 0.1965, 0.2933], ["Co", "12e", 0.1198, 0, 0.5], ["Si", "2a", 0, 0, 0]], "relaxed_in": "r²SCAN", "starting_structure": "a calculated one from the Alexandria database"}, "values": {"magnetic_order": "ferrimagnetic", "kind_of_order_is_decided_in_this_method": true, "net_moment_μB_per_formula_unit": 0.51, "magnetisation_T": 0.017, "site_moments_μB": {"Sc": -0.13, "Co": 0.72}, "spin_polarisation_at_fermi_level_percent": 16, "list_of_orders": [{"order": "parallel spins on Co", "energy_meV_per_magnetic_atom": 0}, {"order": "spins opposed in 1/3 of the Co–Co pairs at 3.55 Å", "energy_meV_per_magnetic_atom": 9.4}, {"order": "spins opposed in all of the Co–Co pairs at 3.55 Å (0.3 μB on Co)", "energy_meV_per_magnetic_atom": 16.4}, {"order": "no moments", "energy_meV_per_magnetic_atom": 16.8}]}, "ground_state": {"method": "r²SCAN", "program": "dft", "energy_above_hull_meV_per_atom": 68}, "notes_on_the_results": {"notes": ["By their coarse meshes of k-points, the list's energies can be several meV off.", "The sites' moments are largely cancelled by an opposed spin that is spread over the other atoms and between them.", "This is the lowest state found from seven collinear starts. The list's distances and energies, per Co, are from rougher runs with fewer k-points, on the structure relaxed from parallel spins. With the two compared states relaxed and with the full k-points, the best other state whose large spins aren't parallel lies 8.0 meV per Co higher.", "It isn't a half-metal: the minority spin has a gap of 0.10 eV, but the Fermi level lies 0.12 eV below it."]}}